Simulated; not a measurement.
{"formula": "Ti2NiZn", "space_group": "Pmma", "property": "Bader charges", "method": {"name": "r²SCAN, with Bader's analysis of the density", "program": "our DFT code", "known_error": "In our tests on over 100 crystals, our DFT code's and VASP's mean charges of an element differed by 0.01 e in the median, and by about 0.3 e at most, in perchlorates, where our DFT code's match a calculation with all the electrons."}, "notes": ["A Bader charge is not an oxidation state: in a salt it's usually smaller, and in an alloy it also counts how the atoms share the space.", "Our own script averages the atoms' charges, and gives any maximum of the density on a bond between two like atoms of a non-metal or metalloid to those atoms.", "Electrons between the atoms, as in an electride, count as an atom's unless the density has a maximum there.", "The remaining notes are on the crystal's structure and ground state.", "r²SCAN can give a metal moments that are too large, or that the real one lacks, and can choose the wrong order."], "values": {"mean_charges_e": {"Ti": 1.18, "Ni": -1.38, "Zn": -0.99}, "mean_basin_volumes_Å3": {"Ti": 11.2, "Ni": 17.2, "Zn": 18.1}}, "structure": {"cell": {"a": 6.121, "b": 3.001, "c": 6.286}, "sites": [["Ti", "4i", 0.0162, 0, 0.2326], ["Ni", "2f", 0.25, 0.5, 0.9674], ["Zn", "2f", 0.25, 0.5, 0.5221]], "relaxed_in": "r²SCAN", "starting_structure": "a calculated one from the Alexandria database"}, "ground_state": {"method": "r²SCAN", "program": "our DFT code", "energy_above_hull_meV_per_atom": 41, "magnetic_order": "antiferromagnetic"}, "run_times": {"this_property": ["Our DFT code, r²SCAN single point with Bader charges (16 atoms, 390 k-points, spin-polarised): 37 s on 16 vCPUs (Intel Xeon)."]}}